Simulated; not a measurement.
{"formula": "NaSr3Gd(PO4)3F", "space_group": "P-3", "property": "effective masses", "method": {"name": "r²SCAN without spin–orbit coupling or phonons, as the bare bands' conductivity masses, averaged over each edge's carriers at 300 K", "program": "The DFT code and BoltzTraP2 26.3.1"}, "notes": ["A carrier's mass is the harmonic mean over directions.", "The distance to the next band is the least at one k-point, among the states within 0.1 eV of the edge.", "A density-of-states mass is that of one band with both spins which would hold as many carriers.", "Spin–orbit coupling on its heavy atoms can change the masses markedly.", "The moments are held in their order, which a real crystal may have lost at 300 K. Another order, even of nearly the same energy, can halve or double a heavy mass.", "Values are capped at 50 mₑ. A heavier mass is only rough, and the interpolation's noise can make it far too light.", "Coordinates of k are in the reciprocal axes of the conventional cell.", "The remaining notes are on the crystal's structure and ground state.", "The gap in r²SCAN is typically 20 to 30% too narrow, by our tests.", "r²SCAN can choose the wrong magnetic order, or give one to a crystal that really has none."], "caution": "Some of these results are doubtful; see the notes after them.", "structure": {"cell": {"a": 9.553, "c": 7.138}, "sites": [["Na", "2d", "1/3", "2/3", 0.0237], ["Sr", "6g", 0.022, 0.2593, 0.2397], ["Gd", "2d", "1/3", "2/3", 0.5239], ["P", "6g", 0.0308, 0.4058, 0.7413], ["O", "6g", 0.0463, 0.3032, 0.8962], ["O", "6g", 0.1058, 0.3799, 0.5608], ["O", "6g", 0.1309, 0.5889, 0.7797], ["O", "6g", 0.1494, 0.6481, 0.2828], ["F", "2c", 0, 0, 0.2893]], "relaxed_in": "r²SCAN", "starting_structure": "a calculated one from the Materials Project"}, "values": {"electron_mass_mₑ": "over 50", "electron_masses_by_direction_mₑ": {"in the ab plane": "over 50", "along c": "over 50"}, "electron_density_of_states_mass_mₑ": 39, "effective_density_of_conduction_states_at_300_K_per_cm3": 6.2e+21, "conduction_bottom_at": "Γ", "distance_to_the_next_conduction_band_of_its_spin_eV": 0.0, "distance_to_the_conduction_bottom_of_the_other_spin_eV": 1.23, "hole_mass_mₑ": 13, "hole_masses_by_direction_mₑ": {"in the ab plane": 16, "along c": 10}, "hole_density_of_states_mass_mₑ": 15, "effective_density_of_valence_states_at_300_K_per_cm3": 1.4e+21, "valence_top_at": "near k = (0.62, −0.35, 0.18)", "distance_to_the_next_valence_band_of_its_spin_eV": 0.0, "distance_to_the_valence_top_of_the_other_spin_eV": 0.02}, "ground_state": {"method": "r²SCAN", "program": "dft", "energy_above_hull_meV_per_atom": 0, "magnetic_order": "ferromagnetic", "kind_of_order_is_decided_in_this_method": false}, "notes_on_the_results": {"notes": ["Electrons, whose edge lies at Γ: 2100 mₑ in the ab plane and 4400 along c, with a harmonic mean of 2500. Their density-of-states mass, that of one band with both spins which would hold as many carriers as all their valleys do, is 39.3 mₑ. At the edge's own wavevector, the next band of its spin lies 0.01 eV higher. Among the states within 0.1 eV of the edge, that vertical distance falls to zero. The other spin's edge lies about 1.23 eV higher.", "Two bands of one spin meet at the valence top, to within 5 meV.", "HSE06 puts the conduction bottom in the other spin, so the electrons' masses may differ from these.", "The conduction bottom is probably gadolinium's empty 4f level, as it chiefly was in 161 of the 162 similar crystals with such heavy electrons whose edges we analysed. The electrons' masses then depend strongly on where that level falls, and in one repeat a second code's was nearly three times as heavy.", "The remaining notes are on the crystal's structure and ground state.", "The magnetic order is undecided, since the lowest states are too close to rank with confidence."], "on_the_method": {"known_error": "We have no test on magnets or on bands as narrow as its electrons' and holes', whose masses depend strongly on the functional, and whose real carriers often hop as small polarons."}}, "run_times": {"this_property": ["r²SCAN single point with band energies, 8 runs (42 atoms, 72 k-points, spin-polarised): from 22 s (bands at 1 k-point) to 2.4 min (bands at 160 k-points) on 16 vCPUs (AMD EPYC), summing to 14 min.", "BoltzTraP2, band interpolation and Boltzmann transport (42 atoms, 39 bands, 236 irreducible k-points): 6 s on 4 vCPUs (AMD EPYC).", "Together these used 3.7 vCPU-hours."]}}